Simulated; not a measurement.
{"film": "RuAl", "face": "RuAl(110)", "precursor": "RuH2(PF3)4", "co_reactants": ["Al(CH3)3"], "about": "A calculated cycle of thermal atomic layer deposition (ALD), in growth on one face of the film itself, so it says nothing of nucleation on another material. Its values are calculated, and use a measurement only where they say so. The precursor and the process may never have been tried, and volatility wasn't calculated. * marks an adsorbed species, (g) a gas and (s) a solid. Formulas show which atoms are joined, and no multiple bonds.", "caveat": "In rev-vdW-DF2's tests of this slab with Cl, CO and an adatom, a finer k-mesh than the energies' moved an energy of adsorption by up to 0.007 eV (0.4%), a wider cell (where the site was the same) by 0.01 eV (0.6%), and more held layers by 0.05 eV (2.7%), where the percentages are of those energies' mean size. The clean slab has no moment in rev-vdW-DF2, but r²SCAN+rVV10 has a magnetic state that is 1 meV an atom lower, which isn't used.", "series": ["Thermal ALD on RuAl(110) with Al(CH3)3, in which the metal's precursor changes", "Thermal ALD on RuAl(110) from RuH2(PF3)4, in which the co-reactant changes", "Thermal ALD from RuH2(PF3)4 and Al(CH3)3, in which the film or its face changes"], "conditions": "RuH2(PF3)4 at 10 Pa for 2 s, then Al(CH3)3 at 100 Pa for 10 s, each followed by 5 s in vacuum. Single Al(CH3)3 units are in equilibrium with larger molecules, which are taken to land as such units with no barrier.", "method": {"slab": "The slab was cut from the crystal at rev-vdW-DF2's lattice (a = 2.993 Å), and is 6.3 Å thick, with its lowest 50% of atoms held and Al and Ru outermost. In rev-vdW-DF2 its surface energy is 42% above that of the lowest face that was tried, (100), at chemical potentials midway between those of the film's equilibria with its two neighbouring solids.", "dft": "Plane-wave PAW DFT in our DFT code. Each adsorbed fragment and each step was calculated alone on a slab about 11 to 14 Å wide. Learned potentials proposed poses and paths, and rev-vdW-DF2 gave the structures and the adsorbates' harmonic vibrations. r²SCAN+rVV10, optB88-vdW and RPBE are single points on those. optB88-vdW is close kin to rev-vdW-DF2, so their agreement shows little. RPBE has no dispersion, and can leave a molecule unbound on those structures, which acts as a false barrier to its landing, so its kinetics means little for bulky precursors. r²SCAN+rVV10 would make this slab a magnet, so for states with a moment it ran without spin, and rev-vdW-DF2's change with spin was added. ", "network": "The steps were listed by rule: the loss of each ligand, the scissions of small fragments, chosen transfers of H and of ligands, and the ways to volatile products. A step outside that list may be faster. A metal complex or silane that any of our cycles doses is taken only in the pose in which it lands, even where a step makes it on the face. Some have a form that is lower by 0.2 to about 2 eV, so such a step can be far too slow. No step here joins C* to C2*, which can matter. The co-reactant by itself runs on all this cycle's steps, which depend on the precursor's ligands, so its own deposit, and whether growth counts as self-limited, can differ greatly between cycles on one face.", "rates": "Harmonic transition-state theory, on the adsorbates' own modes less a saddle's lowest, with those under 50 cm⁻¹ raised to that, and ideal gases with their full entropy. There's no tunnelling, and equivalent paths count once. Diffusion and a molecule's landing in its adsorbed state are assumed to have no barrier. An atom joins or leaves a solid, with no barrier, as a bare adatom. On a flat face a lone one usually lies well above the solid, so the last ligand may leave more easily at a real step or island. A metal atom can also do so with one of the face's O, as at a kink, and in a further run with one halogen. Either can give etching, which may or may not be real. Where DFT's layers of a compound film's own elements, or of Al or Zn, gather into islands, atoms also pass straight between those and the solids, which can speed etching as well as growth, though a step's values are a lone adatom's. Other atoms first have to leave theirs.", "simulation": "Our own mean-field rate equations, with 15 sites a nm² and nothing fitted to measurements, ran from the clean face for up to 100 cycles. Residues can go on building up for thousands, so even a growth that isn't marked as still changing may later fall, or stop. By-products never return, one with a metal, Si or B but no C or H leaves no faster than its vapour pressure in that functional allows (where it isn't also a reactant, and the calculated solids and 100 Pa of O2 can make it up; RPBE's is often many powers of ten above the others', and can give false etching), and the face keeps its structure. In a cycle, residues stay on top and block the face, and a solid that their chemical potentials favour is only noted. The precursor was also run by itself, on the steps that all its cycles on this face share, and once more with its metal's carbides, nitrides, oxides and phosphides free to grow and one atomic layer of the film within reach. Any carbon of its own can also become graphite, with no barrier, in a third such run, and in no other. In those three its own O, and its N except on a nitride, are crowded as its other fragments are. No other solid has a surface of its own, so the model can miss the growth of an oxide that ends a real window. The cycles ended sooner only where they repeated exactly, or were very slow to integrate. Any others are marked as still changing if their deposit varied by over 5% plus 0.005 atoms a nm² in the last 30, unless they swing. A swing's mean can depend on the time steps. The metal and each calculated compound of the film's two elements can grow, with no barrier to nucleation or to mixing, though a bare metal atom reaches a compound only through its pure solid, and one atomic layer of the earlier film can react in each cycle, or in the whole of a reactant's run by itself. Many windows rest on that depth. Bare foreign adatoms that are under 1e-20 a site name no solid, unless the face also holds islands of them, or bare carbon chains.", "crowding": "A fragment's binding weakens as in DFT's layers of it, or of one with the same two or more atoms other than H, and steeply beyond the densest, which a small cell can make too sharp for a large ligand. Any other, and NH3, is raised by the layer's spreading pressure times its van der Waals footprint, and if it's volatile by at most its binding. Any attraction in DFT's layers is left out, unless single atoms gather into islands. A gas with a calculated vapour pressure counts as volatile above 1e-4 Pa, a sharp switch that can itself start or stop the growth. Only this cycle's own layers lend their curves, so another cycle on this face may crowd the same fragment differently. A molecule that may lie on top of the layer takes almost no room, so one that evaporates slowly can pile up past a layer. A metal complex's saddle is raised as its reactants are, and any other by the mean of its two sides. There are no hydrogen bonds between unlike species, so NH3 and H2O are hindered too much. In 5678 of our rev-vdW-DF2 calculations of a fragment or a saddle in a layer of another, made after this rule was chosen, the mean rise was 0.52 eV, and 0.80 eV by this rule, whose mean error was 0.50 eV (77% of the rises' mean size). 40% of those layers were of O, CO, Cl or F, and 75% on pure metals. A full layer can jam, since a step's products need their whole size in it, which can give a false lack of growth. Growth can be very sensitive to those sizes: making one residue 7% smaller cut one cycle's a hundredfold, and giving fragments that differ only in H their own sizes, in place of one, moved some onsets by over 200 K, in several functionals alike. The model also assumes that H crowds only H, that bare metal atoms crowd only each other, that a co-reactant's own O, N, halogen, Si, B, Al or Zn species crowd only each other (but for O beside a halide or oxide precursor), and that all the rest crowd each other. In DFT's layers those groups do crowd each other. The assumption stands in for a real layer's defects and for reactions on top of it, so the groups' amounts can add up to more than a real face holds. One further run has a single group."}, "checks_against_measurements": ["This model missed our pass mark against published processes (70% of each outcome right, and temperatures within 50 K, better than guessing their median and 75% in order). So did an earlier version, whose cases guided its changes. It ran at its own doses, on flat faces, and is fitted to no case, but wasn't built blind to any. Growth counted, self-limited or not, at any temperature that the paper tried, unless one foreign solid stayed favoured. The figures are rev-vdW-DF2's. Its new cases are too few for a pass. Of 6 processes that grew the metal, it grew it in 3, but all of those are just old cases with one more dose. In 6 that grew an oxide or a nitride, it grew no metal, but nothing else either. For 7 precursors, its temperatures of decomposition were a mean 219 K from the published ones (42% of the absolute temperature; +162 K with its sign), or 120 K (23%; +40 K) if their carbon can become graphite, against 85 K for guessing their median. Many of the published ones are only upper bounds, and one is disputed. On the old cases, which are no test of the changes, it grew the metal in 19 of the 24 that did (RPBE in 4, and rev-vdW-DF2 in 2 if every adsorbate crowds every other), and wrongly in 3 of the 11 that didn't. It was off by 78 K (16%; +58 K) in 18 lowest reported temperatures of growth, against 47 K for guessing, and by 267 K (50%; +255 K) in 8 of decomposition, or 126 K (24%; +37 K) with graphite, against 86 K. Temperatures outside 50 to 650 °C count as those ends, and without graphite 9 of the 15 precursors didn't decompose below 650 °C. Most of the processes that grew the metal burn the ligands of Ru, Rh or Ir, and none confirms the model's growth from a chloride, or of a silicide or an aluminide.", "The model also missed our pass mark on published processes for Co, Cu, Ni, Pt, W and four nitrides, with no silicide or aluminide among them. They were listed beforehand, but the model was then changed after runs on closely related cycles, and a few weren't calculated. In rev-vdW-DF2 it grew the metal in 13 of 15 that did (7 if every adsorbate crowds every other, and 4 in RPBE), though two of those were only a Cu precursor's own decomposition. The count stayed at 13 until more of nitrogen's steps were added, which made it 14, but that came after these results had been seen, so the gain is no test. It grew the metal in just 2 of 12 more that had been set aside as poorer tests. It grew a conducting nitride in 2 of 10 that did, and only from 450 °C. Of 28 that gave an oxide, another nitride or nothing, it wrongly grew the conductor in 11 (4 with that crowding), and nothing in 14. With O₂ or O₃ as the only co-reactant, all 12 processes of Co, Cu, Ni and W really gave oxides, but it gave the metal in 7. It was off by a mean 122 K (23% of the absolute temperature; +89 K with its sign) in 11 lowest reported temperatures of growth, most of all on the nitrides, against 79 K for guessing their median. In 11 temperatures of decomposition, many only bounds and none on Cu or Ni, it was off by 264 K (51%; +264 K), or 135 K (26%; +84 K) with graphite, against 66 K. Those figures count as 650 °C the 2 that didn't grow below that, and the 7 that didn't decompose (1 with graphite).", "Against the tabulated enthalpies of 26 whole reactions of 12 precursors (halides, carbonyls and RuO₄), for each molecule of precursor, the mean absolute error was 1.57 eV (47% of the mean size) in rev-vdW-DF2, 1.59 (47%) in r²SCAN+rVV10, 1.94 (57%) in optB88-vdW and 1.76 (52%) in RPBE. Every one was too far uphill in every method, so the methods' spread doesn't show this error. VASP repeated three of them in all but RPBE, and was a further 0.05 to 0.36 eV uphill (2% to 13% of the error). In rev-vdW-DF2, 93 differences between them of over 0.3 eV (5.1 on average) were 15% off, and 95% had the right sign. So rev-vdW-DF2 missed our pass mark (0.5 eV and 15%). For 3 that burn two precursors' ligands, the mean absolute error was 5.53 eV (8.9% of the mean size) in rev-vdW-DF2, 4.46 (7.1%) in r²SCAN+rVV10, 5.67 (9.1%) in optB88-vdW and 4.88 (7.8%) in RPBE. So rev-vdW-DF2 missed our pass mark (the same).", "Against 15 barriers of small molecules on Ru, Rh, Ir and NiAl, derived from measurements (three are those of functionals that match molecular beams, one of them RPBE), the mean absolute error was 0.41 eV (46% of the mean size) in rev-vdW-DF2, 0.50 (55%) in r²SCAN+rVV10, 0.35 (39%) in optB88-vdW and 0.16 (18%) in RPBE. On average rev-vdW-DF2 put the 7 from the gas 0.56 eV (77%) too low, the 5 splittings on the surface 0.29 eV (31%) too low and the 3 recombinations 0.28 eV (22%) too high. In rev-vdW-DF2, 29 differences between them of over 0.2 eV (0.87 on average) were 58% off, and 86% had the right sign. So rev-vdW-DF2 missed our pass mark (0.2 eV and 25%, with differences under 50% off and 85% right in sign). RPBE met it. Trends between faces are barely tested. No measured case had a halogen, a precursor or a large ligand, or was on Mo or a silicide.", "Against 9 binding energies of H, O and small molecules on Ru, Rh and Ir, derived from measurements, the mean absolute error was 0.33 eV (29% of the mean size) in rev-vdW-DF2, 0.49 (43%) in r²SCAN+rVV10, 0.33 (29%) in optB88-vdW and 0.29 (25%) in RPBE. In rev-vdW-DF2, all of them were too strong. RPBE's error is mostly that of NH₃ and two alkanes, which it binds too weakly or not at all. In rev-vdW-DF2, 7 differences between them of over 0.2 eV (0.61 on average) were 25% off, and 100% had the right sign. So rev-vdW-DF2 missed our pass mark (0.2 eV and 25%, with differences under 50% off and 85% right in sign). Trends between faces are barely tested. No measured case had a halogen, a precursor or a large ligand, or was on Mo or a compound."], "this_network": {"fragments": 53, "steps": {"with a saddle": 66, "with no saddle on their lowest proposed path": 3, "with an estimated top": 4, "dropped, since a fragment of theirs falls apart by itself": 1, "left out for want of a value": 1}, "layers": 13, "left_out": ["RuH2(PF3)4* + H* → RuH(PF3)4* + H2*"]}, "how_steps_are_given": "Each functional's list is the reaction energy and the barrier (electronic, in eV), and log10 of the rate constant per second at 200, 300 and 400 °C. All are for the bare face, and count from reactants that lie apart, so crowding changes them. A rate is the constant times each reactant's coverage, and a landing's is for one site at its dose's pressure. The bonds and the prefactor are rev-vdW-DF2's, and the prefactor goes with the electronic barrier at 300 °C. The lists of fastest steps rank only scissions, chosen transfers and desorption, and not additions or most other reverse steps, which may be faster.", "cycle": {"simulation": "rev-vdW-DF2's at 150 °C", "outcome": "unlimited growth, off the film's composition, with solid AlF3 favoured; the precursor by itself deposits more if its residues can form Ru2P", "its last cycle's balance for each Ru atom, to two figures, without traces but with side reactions, which an endless supply of gas can make huge": "RuH2(PF3)4(g) → Ru(s) + 4 PF3(g) + H2(g)", "route": "One closed route along that cycle's net flows, for one unit of Ru. Others run beside it, so its net reaction needn't be the balance. On balance this route takes up no Al(CH3)3.", "net": {"reaction": "RuH2(PF3)4(g) → Ru(s) + 4 PF3(g) + H2(g)", "electronic energy, and free energy at 200, 300 and 400 °C with each gas at 1 bar, in eV": {"rev-vdW-DF2": [2.13, -1.07, -1.68, -2.27], "r²SCAN+rVV10": [3.19, -0.01, -0.61, -1.21], "optB88-vdW": [2.1, -1.1, -1.7, -2.29], "RPBE": [1.66, -1.54, -2.14, -2.73]}, "agreement": "The functionals agree on the sign at 300 °C, where they differ by up to 1.53 eV, or 100% of its mean size.", "by_other_methods": {"about": "Enthalpy at 298 K, partly from measurement. The gases and the solid's free atoms are in each method, in Gaussians, with rev-vdW-DF2's vibrations. The atoms condense by their elements' measured enthalpies of sublimation (CRC Handbook, 2000), and a compound forms from its elements in rev-vdW-DF2. It has no spin–orbit coupling, whose lowering of a heavy atom would put deposition further downhill. No rate or simulation uses it. Against the tabulated enthalpies of 12 reductions of gaseous halides and oxides by H₂, the mean absolute error was 0.46 eV (20% of the mean size) in ωB97M-V, 0.55 (23%) in ωB97M(2) and 0.35 (15%) in CCSD(T). So ωB97M-V missed our pass mark (0.5 eV and 15%). On the 26 reactions by which the slabs' methods were checked, the mean absolute error was 0.72 eV (21% of the mean size) in ωB97M-V, 0.85 (25%) in ωB97M(2) and 0.32 (9.4%) in CCSD(T). On the 3 that burn ligands, the mean absolute error was 1.68 eV (2.7% of the mean size) in ωB97M-V, 1.68 (2.7%) in ωB97M(2) and 0.32 (2.1%) in CCSD(T) (on the 1 that gave a value). No scored case had Rh or Ir.", "enthalpy_at_25_°C_eV": {"CCSD(T)": 2.31, "ωB97M-V": 1.9, "ωB97M(2)": 2.57}}}, "doses": [{"dose": "RuH2(PF3)4", "sum": "RuH2(PF3)4(g) → Ru(s) + 4 PF3(g) + H2(g)", "steps": [{"step": "RuH2(PF3)4(g) → RuH2(PF3)4*", "rev-vdW-DF2": [-1.18, 0.0, 3.6, 3.5, 3.5], "r²SCAN+rVV10": [-1.47, 0.0, 3.6, 3.5, 3.5], "optB88-vdW": [-1.32, 0.0, 3.6, 3.5, 3.5], "RPBE": [0.35, 0.35, -5.4, -4.7, -4.2]}, {"step": "RuH2(PF3)4* → RuH(PF3)4* + H*", "note": "In DFT further bonds parted beyond its top.", "rev-vdW-DF2": [-2.06, 0.0, 13.0, 13.1, 13.1], "r²SCAN+rVV10": [-2.56, 0.0, 13.0, 13.1, 13.1], "optB88-vdW": [-1.88, 0.0, 12.9, 12.9, 12.9], "RPBE": [-1.22, 0.15, 11.2, 11.5, 11.7], "bonds_at_the_saddle": "Ru–H 1.89 Å", "log10_prefactor": 13.1}, {"step": "RuH(PF3)4* → Ru(PF3)4* + H*", "rev-vdW-DF2": [-0.45, 0.23, 10.6, 11.0, 11.3], "r²SCAN+rVV10": [-0.46, 0.24, 10.5, 10.9, 11.3], "optB88-vdW": [-0.43, 0.22, 10.6, 11.0, 11.3], "RPBE": [-0.47, 0.23, 10.5, 11.0, 11.3], "bonds_at_the_saddle": "Ru–H 2.43 Å", "log10_prefactor": 13.0}, {"step": "Ru(PF3)4* → Ru(PF3)3* + PF3*", "rev-vdW-DF2": [-0.76, 0.46, 8.0, 8.9, 9.5], "r²SCAN+rVV10": [-0.7, 0.55, 7.0, 8.1, 8.8], "optB88-vdW": [-0.78, 0.42, 8.4, 9.2, 9.7], "RPBE": [-1.2, 0.32, 9.4, 10.0, 10.5], "bonds_at_the_saddle": "Ru–P 2.91 Å", "log10_prefactor": 12.9}, {"step": "Ru(PF3)3* → Ru(PF3)2* + PF3*", "rev-vdW-DF2": [-0.62, 0.17, 11.0, 11.3, 11.6], "r²SCAN+rVV10": [-0.62, 0.26, 10.1, 10.6, 10.9], "optB88-vdW": [-0.58, 0.14, 11.3, 11.6, 11.8], "RPBE": [-0.74, 0.06, 12.2, 12.3, 12.4], "bonds_at_the_saddle": "Ru–P 3.66 Å", "log10_prefactor": 12.8}, {"step": "Ru(PF3)2* → Ru(PF3)* + PF3*", "rev-vdW-DF2": [-0.19, 0.44, 7.7, 8.5, 9.1], "r²SCAN+rVV10": [-0.05, 0.48, 7.3, 8.2, 8.8], "optB88-vdW": [-0.18, 0.42, 7.9, 8.7, 9.2], "RPBE": [-0.23, 0.41, 8.0, 8.7, 9.3], "bonds_at_the_saddle": "Ru–P 2.98 Å", "log10_prefactor": 12.4}, {"step": "Ru(PF3)* → Ru* + PF3*", "rev-vdW-DF2": [-0.58, 9.1, 9.6, 10.0], "r²SCAN+rVV10": [-0.65, 0.16, 10.5, 10.8, 11.0], "optB88-vdW": [-0.55, 9.1, 9.6, 10.0], "RPBE": [-0.46, 0.35, 8.5, 9.1, 9.6], "bonds_at_the_saddle": "Ru–P 3.11 Å", "log10_prefactor": 12.2}, {"step": "PF3* → PF3(g)", "times": "4", "rev-vdW-DF2": [2.05, 2.05, -4.4, -0.8, 1.7], "r²SCAN+rVV10": [2.42, 2.42, -8.3, -4.0, -1.0], "optB88-vdW": [2.02, 2.02, -4.1, -0.5, 1.9], "RPBE": [1.5, 1.5, 1.5, 4.1, 5.8], "log10_prefactor": 17.3}, {"step": "2 H* → H2*, with no saddle by assumption", "note": "Many starts of H2* fell apart as they relaxed on the learned potential PET-MAD, so the simulation lets it split and rejoin with no saddle, beside any path that has one. DFT didn't test that.", "reaction_energy_eV": {"rev-vdW-DF2": 0.52, "r²SCAN+rVV10": 0.66, "optB88-vdW": 0.5, "RPBE": 0.49}}, {"step": "H2* → H2(g)", "rev-vdW-DF2": [0.78, 0.78, 6.4, 7.8, 8.7], "r²SCAN+rVV10": [0.94, 0.94, 4.7, 6.4, 7.5], "optB88-vdW": [0.69, 0.69, 7.4, 8.6, 9.4], "RPBE": [0.56, 0.56, 8.7, 9.7, 10.4], "log10_prefactor": 14.7}, {"step": "Ru* → Ru(s)", "reaction_energy_eV": {"rev-vdW-DF2": -1.53, "r²SCAN+rVV10": -1.58, "optB88-vdW": -1.46, "RPBE": -1.42}}]}]}, "competing_reactions": {"fastest_steps_of_each_reactant_and_ligand": {"RuH2(PF3)4*": [{"step": "RuH2(PF3)4* → RuH(PF3)4* + H*", "values": "as above"}, {"step": "RuH2(PF3)4* → RuH2(PF3)3* + PF3*", "note": "Its top isn't a converged saddle, but is held where a learned potential's was.", "rev-vdW-DF2": [-2.78, 9.4, 10.0, 10.3], "r²SCAN+rVV10": [-3.04, 0.28, 9.5, 10.0, 10.4], "optB88-vdW": [-2.63, 0.31, 9.2, 9.8, 10.2], "RPBE": [-2.5, 6.8, 7.8, 8.5], "log10_prefactor": 12.5}, {"step": "RuH2(PF3)4* → RuH2(PF3)4(g)", "rev-vdW-DF2": [1.18, 1.18, 5.7, 7.9, 9.4], "r²SCAN+rVV10": [1.47, 1.47, 2.7, 5.4, 7.2], "optB88-vdW": [1.32, 1.32, 4.3, 6.7, 8.3], "RPBE": [-0.35, 0.0, 13.0, 13.1, 13.1], "log10_prefactor": 18.3}], "Al(CH3)3*": [{"step": "Al(CH3)3* → Al(CH3)2* + CH3*", "note": "In DFT further bonds parted beyond its top.", "rev-vdW-DF2": [-0.37, 0.09, 11.5, 11.6, 11.7], "r²SCAN+rVV10": [-0.41, 0.11, 11.2, 11.4, 11.5], "optB88-vdW": [-0.26, 0.11, 11.2, 11.4, 11.5], "RPBE": [-0.27, 0.11, 11.2, 11.4, 11.5], "bonds_at_the_saddle": "Al–C 2.38 Å", "log10_prefactor": 12.4}, {"step": "Al(CH3)3* → Al(CH3)3(g)", "rev-vdW-DF2": [1.85, 1.85, -0.7, 2.6, 4.9], "r²SCAN+rVV10": [2.16, 2.16, -4.0, -0.2, 2.5], "optB88-vdW": [1.77, 1.77, 0.2, 3.3, 5.5], "RPBE": [0.73, 0.73, 11.3, 12.5, 13.1], "log10_prefactor": 18.9}], "PF3*": [{"step": "PF3* → PF2* + F*", "rev-vdW-DF2": [-0.51, 0.63, 6.7, 7.8, 8.6], "r²SCAN+rVV10": [-0.46, 0.7, 5.9, 7.2, 8.1], "optB88-vdW": [-0.5, 0.59, 7.1, 8.2, 8.9], "RPBE": [-0.27, 0.76, 5.2, 6.6, 7.6], "bonds_at_the_saddle": "P–F 2.36 Å", "log10_prefactor": 13.3}, {"step": "PF3* → PF3(g)", "values": "as above"}], "CH3*": [{"step": "CH3* → CH2* + H*", "rev-vdW-DF2": [-0.27, 0.3, 10.8, 11.2, 11.5], "r²SCAN+rVV10": [-0.37, 0.31, 10.6, 11.1, 11.4], "optB88-vdW": [-0.24, 0.33, 10.4, 10.9, 11.2], "RPBE": [-0.24, 0.32, 10.6, 11.1, 11.4], "bonds_at_the_saddle": "C–H 1.59 Å", "log10_prefactor": 13.8}, {"step": "CH3* → CH3(g)", "rev-vdW-DF2": [2.2, 2.2, -6.2, -2.2, 0.5], "r²SCAN+rVV10": [2.17, 2.17, -5.8, -1.9, 0.8], "optB88-vdW": [2.08, 2.08, -4.8, -1.1, 1.5], "RPBE": [1.58, 1.58, 0.4, 3.2, 5.2], "log10_prefactor": 17.1}]}, "the_precursor_alone": {"about": "One dose and purge of the precursor on the clean face at 400 °C, in rev-vdW-DF2's simulation.", "gases_given_off_less_taken_up_per_nm2": {"RuH2(PF3)4(g)": -1.5, "H2(g)": 1.5, "PF3(g)": 1.4, "AlF3(g)": 0.56, "AlF(g)": 0.5}, "left_on_each_nm2": {"P*": 4.4, "AlF*": 3.4, "AlF3*": 1.6, "AlF2*": 1.4}, "one_of_its_routes": "RuH2(PF3)4(g) → Ru(s) + 4 PF3(g) + H2(g)", "steps": [{"step": "RuH2(PF3)4(g) → RuH2(PF3)4*", "values": "as above"}, {"step": "RuH2(PF3)4* → RuH(PF3)4* + H*", "values": "as above"}, {"step": "RuH(PF3)4* → Ru(PF3)4* + H*", "values": "as above"}, {"step": "Ru(PF3)4* → Ru(PF3)3* + PF3*", "values": "as above"}, {"step": "Ru(PF3)3* → Ru(PF3)2* + PF3*", "values": "as above"}, {"step": "Ru(PF3)2* → Ru(PF3)* + PF3*", "values": "as above"}, {"step": "Ru(PF3)* → Ru* + PF3*", "values": "as above"}, {"step": "PF3* → PF3(g)", "times": "4", "values": "as above"}, {"step": "2 H* → H2*, with no saddle by assumption", "values": "as above"}, {"step": "H2* → H2(g)", "values": "as above"}, {"step": "Ru* → Ru(s)", "values": "as above"}]}, "by_thermodynamics": {"about": "Each reactant's most favourable overall reaction by itself or with the film, whatever its rate, among the calculated solids and this network's gases, by rev-vdW-DF2's free energy at 300 °C.", "RuH2(PF3)4": {"reaction": "4 RuAl(s) + RuH2(PF3)4(g) → 4 AlF3(s) + Ru2P(s) + 3 RuP(s) + H2(g)", "electronic energy, and free energy at 200, 300 and 400 °C with each gas at 1 bar, in eV": {"rev-vdW-DF2": [-18.77, -17.83, -17.64, -17.43], "r²SCAN+rVV10": [-20.15, -19.21, -19.02, -18.82], "optB88-vdW": [-19.85, -18.91, -18.72, -18.51], "RPBE": [-14.56, -13.62, -13.42, -13.22]}, "agreement": "The functionals agree on the sign at 300 °C, where they differ by up to 5.60 eV, or 33% of its mean size."}, "Al(CH3)3": {"reaction": "2 RuAl(s) + Al(CH3)3(g) → Ru2Al3(s) + 3/4 C(s) + 9/4 CH4(g)", "electronic energy, and free energy at 200, 300 and 400 °C with each gas at 1 bar, in eV": {"rev-vdW-DF2": [-2.11, -2.4, -2.47, -2.52], "r²SCAN+rVV10": [-2.29, -2.58, -2.64, -2.7], "optB88-vdW": [-1.95, -2.24, -2.3, -2.36], "RPBE": [-1.98, -2.27, -2.34, -2.4]}, "agreement": "The functionals agree on the sign at 300 °C, where they differ by up to 0.34 eV, or 14% of its mean size."}}, "decomposition_in_the_gas": {"method": "Single points in Gaussian bases in our DFT code, on PBE0-D3(BJ) structures, for the single steps that a search with the learned potential OrbMol-v2 found likeliest. Saddles have transition-state theory's rates, and bonds that break without one a ceiling, from rejoining at every collision. The rates are for 10 Pa of the vapour in 100 Pa of N2, and are forward ones alone, so less is lost where the products rejoin. Surfaces, chains and routes of several steps aren't counted, and can be far faster. Against 5 measured rates of silanes' and aluminium alkyls' eliminations at high pressure, the rates were off by a mean factor of 18.1 in ωB97M-V, 19.8 in PBE0-D3(BJ) and 86.0 in r²SCAN-D4. As free-energy barriers, in ωB97M-V, 8 differences between them of over 0.2 eV (0.68 on average) were 29% off, and 100% had the right sign. So ωB97M-V missed our pass mark (tenfold, with differences under 50% off and 85% right in sign). No transition metal's rate was checked, nor the slowing at low pressure. These rates aren't in the simulation.", "RuH2(PF3)4": {"fastest_at_400_°C": "RuH2(PF3)4 → RuH2(PF3)3 + PF3", "log10 of a ceiling on the calculated channels' forward rate per second at 200, 300 and 400 °C": {"ωB97M-V": [-0.7, 2.8, 5.2], "PBE0-D3(BJ)": [-0.5, 2.6, 4.9], "r²SCAN-D4": [-0.1, 2.9, 5.0], "ωB97M(2)": [-1.4, 1.9, 4.3], "CCSD(T)": [-1.1, 2.2, 4.7]}}, "Al(CH3)3": {"fastest_at_400_°C": "Al(CH3)3 → Al(CH3)2 + CH3", "log10 of a ceiling on the calculated channels' forward rate per second at 200, 300 and 400 °C": {"ωB97M-V": [-21.6, -14.8, -9.9], "PBE0-D3(BJ)": [-18.9, -12.6, -8.1], "r²SCAN-D4": [-17.6, -11.4, -7.1], "ωB97M(2)": [-21.1, -14.3, -9.6], "CCSD(T)": [-20.3, -13.7, -9.0]}}}}, "simulated_growth": {"about": "Simulated every 25 °C. Growth is the metal's atoms a nm² in the last cycle, and counts from 0.15. It's unlimited, as in chemical vapour deposition, if it's over 30 or if a dose of the precursor by itself still deposits over a quarter as much after 200 to 1,900 s of it, on the shared steps, which lack any traps or routes that this cycle's add. That deposit may then still be changing, by tenfold or more. What one reactant deposits otherwise is named at about that share, and etching is a net loss of the metal. Such rates assume an endless supply of gas. Self-limited growth needn't be saturated, since the cycle may clear the residues that stop a reactant by itself. A window is where growth is self-limited, the metal's share of the deposit is within 9 at.% of the film's, the precursor doesn't go on depositing with its residues, and no foreign solid is named. One is named only if it's favoured at the end of every dose (in unlimited growth, of the precursor's), among the elements and the incomplete set of compounds, nearly all binary, that were calculated. The face also has to hold over one atom a nm² of each of its foreign elements, even if only in whole ligands, so a solid may be favoured within a window too. Of several, the one that gains most for each of its atoms is named, though another may be more stable. All four functionals put every checked deposition from a halide, a carbonyl or RuO4 too far uphill, by about half of its enthalpy's mean size, so a lack of growth, or etching, may be false even where they agree.", "doubt": "Any metal from the precursor by itself grows at this compound face's rates, though it would soon cover the face, so such growth may be false.", "rev-vdW-DF2": {"outcomes": {"50 to 100 °C": "no growth of RuAl, with solid AlF3 favoured", "125 °C": "no growth of RuAl, with solid AlF3 favoured; the precursor by itself deposits more if its residues can form Ru2P", "150 to 250 °C": "unlimited growth, off the film's composition, with solid AlF3 favoured; the precursor by itself deposits more if its residues can form Ru2P", "275 to 325 °C": "no growth of RuAl, with solid C favoured; the co-reactant by itself, from the clean face, goes on depositing its own metal; the precursor by itself deposits more if its residues can form Ru2P", "350 to 650 °C": "the cycles deposit an excess of the co-reactant's metal, with solid C favoured; the co-reactant by itself, from the clean face, goes on depositing its own metal; the precursor by itself deposits more if its residues can form Ru2P"}, "°C": [100, 150, 200, 250, 300, 350, 400], "Ru in a cycle": [0.0058, 0.19, 0.36, 0.36, 0, 0, 0], "Al in a cycle": [0, 0, 0, 0, 0.17, 2.7, 15], "Ru from the precursor alone": [0, 0.13, 0.34, 0.35, 0.38, 0.41, 0.41], "the same if its residues can form solids": [0.11, 0.33, 0.41, 0.51, 0.58, 0.6, 0.62], "atoms from Al(CH3)3 alone, in one dose after a long exposure of the clean face": [0.011, 0, 0.028, 0.054, 0.56, 4.3, 24], "still_changing_in_the_last_cycle": "275 to 325 °C", "earlier_cycles_that_did_grow_where_the_last_doesn't,_if_ten_or_more": {"275 °C": 72, "300 °C": 12}, "at_125_°C_where_the_cycles_give_no_growth": {"left_on_each_nm2": {"PF*": 6.5, "AlF3*": 4.5, "PF2*": 1.1, "H*": 0.85}, "most_limiting_step": "PF3* → PF3(g), in the dose and purge of RuH2(PF3)4. Its barrier on the bare face is 2.05 eV. Made ten times faster both ways, it raises the growth a few cycles later from 0.053 to 0.21, the most of 13 tried that pile up no residue. Over the last 20 of 200 more cycles the mean growth is 0.21 with that haste, and 0.053 without."}}, "r²SCAN+rVV10": {"outcomes": {"50 to 150 °C": "no growth of RuAl, with solid AlF3 favoured", "175 to 200 °C": "no growth of RuAl, with solid AlF3 favoured; the precursor by itself deposits more if its residues can form Ru2P", "225 to 300 °C": "unlimited growth, off the film's composition, with solid AlF3 favoured; the precursor by itself deposits more if its residues can form Ru2P", "325 °C": "unlimited growth, off the film's composition, with solid C favoured; the co-reactant by itself, from the clean face, goes on depositing its own metal; the precursor by itself deposits more if its residues can form Ru2P", "350 to 400 °C": "no growth of RuAl, with solid C favoured; the co-reactant by itself, from the clean face, goes on depositing its own metal; the precursor by itself deposits more if its residues can form Ru2P", "425 to 650 °C": "the cycles deposit an excess of the co-reactant's metal, with solid C favoured; the co-reactant by itself, from the clean face, goes on depositing its own metal; the precursor by itself deposits more if its residues can form Ru2P"}, "°C": [100, 150, 200, 250, 300, 350, 400], "Ru in a cycle": [0, 0.005, 0.073, 0.36, 0.45, 0, 0], "Al in a cycle": [0, 0, 0, 0, 0, 0.017, 0], "Ru from the precursor alone": [0, 0, 0.057, 0.34, 0.41, 0.45, 0.49], "the same if its residues can form solids": [0.0067, 0.079, 0.36, 0.44, 0.59, 0.84, 1.1], "atoms from Al(CH3)3 alone, in one dose after a long exposure of the clean face": [0, 0.017, 0, 0.021, 0.14, 1.2, 7.7], "still_changing_in_the_last_cycle": "350 to 375 and 425 to 475 °C", "earlier_cycles_that_did_grow_where_the_last_doesn't,_if_ten_or_more": {"350 °C": 29}, "at_200_°C_where_the_cycles_give_no_growth": {"left_on_each_nm2": {"PF*": 6.5, "AlF3*": 4.5, "H*": 1.9, "PF2*": 0.97}, "most_limiting_step": "PF3* → PF3(g), in the dose and purge of RuH2(PF3)4. Its barrier on the bare face is 2.42 eV. Made ten times faster both ways, it raises the growth a few cycles later from 0.073 to 0.25, the most of 12 tried that pile up no residue. Over the last 20 of 200 more cycles the mean growth is 0.24 with that haste, and 0.072 without."}}, "optB88-vdW": {"outcomes": {"50 to 75 °C": "no growth of RuAl, with solid AlF3 favoured", "100 to 125 °C": "no growth of RuAl, with solid AlF3 favoured; the precursor by itself deposits more if its residues can form RuP", "150 to 275 °C": "unlimited growth, off the film's composition, with solid AlF3 favoured; the precursor by itself deposits more if its residues can form RuP", "300 °C": "no growth of RuAl, with solid C favoured; the precursor by itself deposits more if its residues can form RuP", "325 to 350 °C": "no growth of RuAl, with solid C favoured; the co-reactant by itself, from the clean face, goes on depositing its own metal; the precursor by itself deposits more if its residues can form RuP", "375 to 650 °C": "the cycles deposit an excess of the co-reactant's metal, with solid C favoured; the co-reactant by itself, from the clean face, goes on depositing its own metal; the precursor by itself deposits more if its residues can form RuP"}, "°C": [100, 150, 200, 250, 300, 350, 400], "Ru in a cycle": [0.032, 0.27, 0.39, 0.36, 0, 0, 0], "Al in a cycle": [0, 0, 0, 0, 0.051, 3.2], "Ru from the precursor alone": [0.01, 0.25, 0.38, 0.37, 0.37, 0.37, 0.38], "the same if its residues can form solids": [0.2, 0.37, 0.47, 0.59, 0.64, 0.63, 0.63], "atoms from Al(CH3)3 alone, in one dose after a long exposure of the clean face": [0.0085, 0, 0.0074, 0.017, 0.11, 0.88, 5.4], "at_125_°C_where_the_cycles_give_no_growth": {"left_on_each_nm2": {"PF*": 6.8, "AlF3*": 4.7, "PF2*": 0.66, "F*": 0.23}, "most_limiting_step": "PF3* → PF3(g), in the dose and purge of RuH2(PF3)4. Its barrier on the bare face is 2.02 eV. Made ten times faster both ways, it raises the growth a few cycles later from 0.15 to 0.35, the most of 13 tried that pile up no residue. Over the last 20 of 200 more cycles the mean growth is 0.34 with that haste, and 0.15 without."}}, "RPBE": {"outcomes": {"50 to 350 °C": "no growth of RuAl, with solid C favoured", "375 to 400 °C": "no growth of RuAl, with solid C favoured; the co-reactant by itself, from the clean face, goes on depositing its own metal", "425 to 650 °C": "the cycles deposit an excess of the co-reactant's metal, with solid C favoured; the co-reactant by itself, from the clean face, goes on depositing its own metal"}, "°C": [100, 150, 200, 250, 300, 350, 400], "Ru in a cycle": [0, 0, 0, 0, 0, 0, 0], "Al in a cycle": [0, 0, 0, 0, 0.029, 0.084, 0.47], "Ru from the precursor alone": [0, 0, 0, 0, 0, 0, 0], "atoms from Al(CH3)3 alone, in one dose after a long exposure of the clean face": [0, 0, 0, 0, 0.025, 0.08, 0.46], "still_changing_in_the_last_cycle": "175 to 200 and 325 to 350 °C", "at_400_°C_where_the_cycles_give_no_growth": {"left_on_each_nm2": {"Al*": 14, "Al(CH3)*": 7.9, "C*": 3.9, "C2*": 0.11}, "most_limiting_step": "RuH2(PF3)4* → RuH2(PF3)3* + PF3*, in the dose and purge of RuH2(PF3)4. Its barrier on the bare face is 0.53 eV. Made ten times faster both ways, it raises the growth a few cycles later from 2.1e-08 to 2.1e-07, the most of 37 tried that pile up no residue. Over the last 20 of 200 more cycles the mean growth is 2.1e-07 with that haste, and 2.1e-08 without."}}, "rev-vdW-DF2, if every adsorbate crowds every other": {"50 to 150 °C": "no growth of RuAl, with solid AlF3 favoured", "175 to 325 °C": "no growth of RuAl, with solid C favoured", "350 to 650 °C": "no growth of RuAl, with solid C favoured; the precursor by itself deposits more if its residues can form Ru2P"}}, "one_simulated_cycle": {"about": "Cycle 100 of rev-vdW-DF2's simulation at 150 °C, on each nm². Only the largest amounts are given.", "doses": [{"dose": "RuH2(PF3)4", "gases_given_off_less_taken_up": {"PF3(g)": 0.73, "RuH2(PF3)4(g)": -0.19, "H2(g)": 0.088}, "left_after_its_purge": {"PF*": 6.5, "AlF3*": 4.5, "PF2*": 1.0, "AlF*": 0.74, "H*": 0.63, "F*": 0.07}, "change_in_solids": {"Ru(s)": 0.16, "RuAl(s)": 0.033}}, {"dose": "Al(CH3)3", "gases_given_off_less_taken_up": {"H2(g)": 0.11, "PF3(g)": 0.044}, "left_after_its_purge": {"PF*": 6.6, "AlF3*": 4.5, "PF2*": 0.92, "AlF*": 0.8, "H*": 0.42, "F*": 0.13}, "change_in_solids": {"Ru(s)": 0.033, "RuAl(s)": -0.033}}]}, "simulated_window_up_to_400_°C": {"rev-vdW-DF2": "none", "r²SCAN+rVV10": "none", "optB88-vdW": "none", "RPBE": "none", "agreement": "No functional has one.", "rev-vdW-DF2, if every adsorbate crowds every other": "none", "rev-vdW-DF2, if the steps whose tops weren't found have no barrier": "none"}}